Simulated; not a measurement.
{"film": "TiAl", "face": "γ-TiAl(110)", "precursor": "TiI4", "co_reactants": ["Al(N(CH3)2)3", "H2"], "about": "A calculated cycle of thermal atomic layer deposition (ALD), in growth on one face of the film itself, so it says nothing of nucleation on another material. Its values are calculated, and use a measurement only where they say so. The precursor and the process may never have been tried, and volatility wasn't calculated. * marks an adsorbed species, (g) a gas and (s) a solid. Formulas show which atoms are joined, and no multiple bonds.", "caveat": "In rev-vdW-DF2's tests of this slab with Cl, CO and an adatom, a finer k-mesh than the energies' moved an energy of adsorption by up to 0.02 eV (1.3%), a wider cell (where the site was the same) by 0.02 eV (1.4%), and more held layers by 0.09 eV (6.0%), where the percentages are of those energies' mean size. The film is taken to be this form of the crystal, though it may grow in another, or be amorphous. The clean slab has no moment in rev-vdW-DF2, but r²SCAN+rVV10 has a magnetic state that is 5 meV an atom lower, which isn't used.", "series": ["Thermal ALD on γ-TiAl(110) with Al(N(CH3)2)3 and then H2, in which the metal's precursor changes", "Thermal ALD on γ-TiAl(110) from TiI4, in which the co-reactant changes", "Thermal ALD from TiI4 and Al(N(CH3)2)3 and then H2, in which the film or its face changes"], "conditions": "TiI4 at 10 Pa for 2 s, then Al(N(CH3)2)3 at 100 Pa for 10 s, then H2 at 100 Pa for 10 s, each followed by 5 s in vacuum. Single Al(N(CH3)2)3 units are in equilibrium with larger molecules, which are taken to land as such units with no barrier.", "method": {"slab": "The slab was cut from the crystal at rev-vdW-DF2's lattice (a = 2.808, c = 4.064 Å), and is 8.4 Å thick, with its lowest 57% of atoms held and Al outermost. Its indices are those of the usual four-atom cell, whose a is √2 times that one. In rev-vdW-DF2 it had the lowest surface energy, by only 1 to 3%, of 8 endings of 5 low-index faces that aren't polar, each in its smallest cell, at chemical potentials midway between those of the film's equilibria with its two neighbouring solids.", "dft": "Plane-wave PAW DFT in our DFT code. Each adsorbed fragment and each step was calculated alone on a slab about 11 to 14 Å wide. Learned potentials proposed poses and paths, and rev-vdW-DF2 gave the structures and the adsorbates' harmonic vibrations. r²SCAN+rVV10, optB88-vdW and RPBE are single points on those. optB88-vdW is close kin to rev-vdW-DF2, so their agreement shows little. RPBE has no dispersion, and can leave a molecule unbound on those structures, which acts as a false barrier to its landing, so its kinetics means little for bulky precursors. r²SCAN+rVV10 would make this slab a magnet, so for states with a moment it ran without spin, and rev-vdW-DF2's change with spin was added. ", "network": "The steps were listed by rule: the loss of each ligand, the scissions of small fragments, chosen transfers of H and of ligands, and the ways to volatile products. A step outside that list may be faster. A metal complex or silane that any of our cycles doses is taken only in the pose in which it lands, even where a step makes it on the face. Some have a form that is lower by 0.2 to about 2 eV, so such a step can be far too slow. A larger ligand breaks down only by the one or two routes that a rough search with the learned potential PET-MAD found easiest, and takes H in one order. That choice matters: for one Ru precursor, adding other cycles' carbon fragments cut the growth 7 to 600 times, and the precursor's own deposition thousands of times. The co-reactant by itself runs on all this cycle's steps, which depend on the precursor's ligands, so its own deposit, and whether growth counts as self-limited, can differ greatly between cycles on one face.", "rates": "Harmonic transition-state theory, on the adsorbates' own modes less a saddle's lowest, with those under 50 cm⁻¹ raised to that, and ideal gases with their full entropy. There's no tunnelling, and equivalent paths count once. Diffusion and a molecule's landing in its adsorbed state are assumed to have no barrier. An atom joins or leaves a solid, with no barrier, as a bare adatom. On a flat face a lone one usually lies well above the solid, so the last ligand may leave more easily at a real step or island. A metal atom can also do so with one of the face's O, as at a kink, and in a further run with one halogen. Either can give etching, which may or may not be real. Where DFT's layers of a compound film's own elements, or of Al or Zn, gather into islands, atoms also pass straight between those and the solids, which can speed etching as well as growth, though a step's values are a lone adatom's. Other atoms first have to leave theirs.", "simulation": "Our own mean-field rate equations, with 15 sites a nm² and nothing fitted to measurements, ran from the clean face for up to 100 cycles. Residues can go on building up for thousands, so even a growth that isn't marked as still changing may later fall, or stop. By-products never return, one with a metal, Si or B but no C or H leaves no faster than its vapour pressure in that functional allows (where it isn't also a reactant, and the calculated solids and 100 Pa of O2 can make it up; RPBE's is often many powers of ten above the others', and can give false etching), and the face keeps its structure. In a cycle, residues stay on top and block the face, and a solid that their chemical potentials favour is only noted. The precursor was also run by itself, on the steps that all its cycles on this face share, and once more with its metal's carbides, nitrides, oxides and phosphides free to grow and one atomic layer of the film within reach. Any carbon of its own can also become graphite, with no barrier, in a third such run, and in no other. In those three its own O, and its N except on a nitride, are crowded as its other fragments are. No other solid has a surface of its own, so the model can miss the growth of an oxide that ends a real window. The cycles ended sooner only where they repeated exactly, or were very slow to integrate. Any others are marked as still changing if their deposit varied by over 5% plus 0.005 atoms a nm² in the last 30, unless they swing. A swing's mean can depend on the time steps. The metal and each calculated compound of the film's two elements can grow, with no barrier to nucleation or to mixing, though a bare metal atom reaches a compound only through its pure solid, and one atomic layer of the earlier film can react in each cycle, or in the whole of a reactant's run by itself. Many windows rest on that depth. Bare foreign adatoms that are under 1e-20 a site name no solid, unless the face also holds islands of them, or bare carbon chains. A gas whose solids weren't calculated is assumed to have another halide's vapour pressure: TiI3 takes TiBr3's. In rev-vdW-DF2 at 300 °C, 37 pairs of one metal's like chlorides, bromides and iodides, of which at least one was under 100 Pa, differed by a mean 0.8 powers of ten (6% of the free energy of vaporisation), and Mo's and Rh's fluorides by up to 4.", "crowding": "A fragment's binding weakens as in DFT's layers of it, or of one with the same two or more atoms other than H, and steeply beyond the densest, which a small cell can make too sharp for a large ligand. Any other, and NH3, is raised by the layer's spreading pressure times its van der Waals footprint, and if it's volatile by at most its binding. Any attraction in DFT's layers is left out, unless single atoms gather into islands. A gas with a calculated vapour pressure counts as volatile above 1e-4 Pa, a sharp switch that can itself start or stop the growth. Only this cycle's own layers lend their curves, so another cycle on this face may crowd the same fragment differently. A molecule that may lie on top of the layer takes almost no room, so one that evaporates slowly can pile up past a layer. A metal complex's saddle is raised as its reactants are, and any other by the mean of its two sides. There are no hydrogen bonds between unlike species, so NH3 and H2O are hindered too much. In 5678 of our rev-vdW-DF2 calculations of a fragment or a saddle in a layer of another, made after this rule was chosen, the mean rise was 0.52 eV, and 0.80 eV by this rule, whose mean error was 0.50 eV (77% of the rises' mean size). 40% of those layers were of O, CO, Cl or F, and 75% on pure metals. A full layer can jam, since a step's products need their whole size in it, which can give a false lack of growth. Growth can be very sensitive to those sizes: making one residue 7% smaller cut one cycle's a hundredfold, and giving fragments that differ only in H their own sizes, in place of one, moved some onsets by over 200 K, in several functionals alike. The model also assumes that H crowds only H, that bare metal atoms crowd only each other, that a co-reactant's own O, N, halogen, Si, B, Al or Zn species crowd only each other (but for O beside a halide or oxide precursor), and that all the rest crowd each other. In DFT's layers those groups do crowd each other. The assumption stands in for a real layer's defects and for reactions on top of it, so the groups' amounts can add up to more than a real face holds. One further run has a single group. Where a layer was calculated in two cells, and its lone fragment binds more strongly in the wider one than in the narrower, that gain is left out, as is any smaller repulsion."}, "checks_against_measurements": ["This model missed our pass mark against published processes (70% of each outcome right, and temperatures within 50 K, better than guessing their median and 75% in order). So did an earlier version, whose cases guided its changes. It ran at its own doses, on flat faces, and is fitted to no case, but wasn't built blind to any. Growth counted, self-limited or not, at any temperature that the paper tried, unless one foreign solid stayed favoured. The figures are rev-vdW-DF2's. Its new cases are too few for a pass. Of 6 processes that grew the metal, it grew it in 3, but all of those are just old cases with one more dose. In 6 that grew an oxide or a nitride, it grew no metal, but nothing else either. For 7 precursors, its temperatures of decomposition were a mean 219 K from the published ones (42% of the absolute temperature; +162 K with its sign), or 120 K (23%; +40 K) if their carbon can become graphite, against 85 K for guessing their median. Many of the published ones are only upper bounds, and one is disputed. On the old cases, which are no test of the changes, it grew the metal in 19 of the 24 that did (RPBE in 4, and rev-vdW-DF2 in 2 if every adsorbate crowds every other), and wrongly in 3 of the 11 that didn't. It was off by 78 K (16%; +58 K) in 18 lowest reported temperatures of growth, against 47 K for guessing, and by 267 K (50%; +255 K) in 8 of decomposition, or 126 K (24%; +37 K) with graphite, against 86 K. Temperatures outside 50 to 650 °C count as those ends, and without graphite 9 of the 15 precursors didn't decompose below 650 °C. Most of the processes that grew the metal burn the ligands of Ru, Rh or Ir, and none confirms the model's growth from a chloride, or of a silicide or an aluminide.", "Against the tabulated enthalpies of 26 whole reactions of 12 precursors (halides, carbonyls and RuO₄), for each molecule of precursor, the mean absolute error was 1.57 eV (47% of the mean size) in rev-vdW-DF2, 1.59 (47%) in r²SCAN+rVV10, 1.94 (57%) in optB88-vdW and 1.76 (52%) in RPBE. Every one was too far uphill in every method, so the methods' spread doesn't show this error. VASP repeated three of them in all but RPBE, and was a further 0.05 to 0.36 eV uphill (2% to 13% of the error). In rev-vdW-DF2, 93 differences between them of over 0.3 eV (5.1 on average) were 15% off, and 95% had the right sign. So rev-vdW-DF2 missed our pass mark (0.5 eV and 15%). For 3 that burn two precursors' ligands, the mean absolute error was 5.53 eV (8.9% of the mean size) in rev-vdW-DF2, 4.46 (7.1%) in r²SCAN+rVV10, 5.67 (9.1%) in optB88-vdW and 4.88 (7.8%) in RPBE. So rev-vdW-DF2 missed our pass mark (the same).", "Against 15 barriers of small molecules on Ru, Rh, Ir and NiAl, derived from measurements (three are those of functionals that match molecular beams, one of them RPBE), the mean absolute error was 0.41 eV (46% of the mean size) in rev-vdW-DF2, 0.50 (55%) in r²SCAN+rVV10, 0.35 (39%) in optB88-vdW and 0.16 (18%) in RPBE. On average rev-vdW-DF2 put the 7 from the gas 0.56 eV (77%) too low, the 5 splittings on the surface 0.29 eV (31%) too low and the 3 recombinations 0.28 eV (22%) too high. In rev-vdW-DF2, 29 differences between them of over 0.2 eV (0.87 on average) were 58% off, and 86% had the right sign. So rev-vdW-DF2 missed our pass mark (0.2 eV and 25%, with differences under 50% off and 85% right in sign). RPBE met it. Trends between faces are barely tested. No measured case had a halogen, a precursor or a large ligand, or was on Mo or a silicide.", "Against 9 binding energies of H, O and small molecules on Ru, Rh and Ir, derived from measurements, the mean absolute error was 0.33 eV (29% of the mean size) in rev-vdW-DF2, 0.49 (43%) in r²SCAN+rVV10, 0.33 (29%) in optB88-vdW and 0.29 (25%) in RPBE. In rev-vdW-DF2, all of them were too strong. RPBE's error is mostly that of NH₃ and two alkanes, which it binds too weakly or not at all. In rev-vdW-DF2, 7 differences between them of over 0.2 eV (0.61 on average) were 25% off, and 100% had the right sign. So rev-vdW-DF2 missed our pass mark (0.2 eV and 25%, with differences under 50% off and 85% right in sign). Trends between faces are barely tested. No measured case had a halogen, a precursor or a large ligand, or was on Mo or a compound."], "this_network": {"fragments": 68, "steps": {"with a saddle": 101, "with no saddle on their lowest proposed path": 4, "with an estimated top": 4, "dropped, since a fragment of theirs falls apart by itself": 1, "left out for want of a value": 2}, "layers": 15, "left_out": ["AlI* + H* → Al* + HI*", "TiI4* + H* → TiI3* + HI*"]}, "how_steps_are_given": "Each functional's list is the reaction energy and the barrier (electronic, in eV), and log10 of the rate constant per second at 200, 300 and 400 °C. All are for the bare face, and count from reactants that lie apart, so crowding changes them. A rate is the constant times each reactant's coverage, and a landing's is for one site at its dose's pressure. The bonds and the prefactor are rev-vdW-DF2's, and the prefactor goes with the electronic barrier at 300 °C. The lists of fastest steps rank only scissions, chosen transfers and desorption, and not additions or most other reverse steps, which may be faster.", "cycle": {"simulation": "rev-vdW-DF2's at 400 °C", "outcome": "no growth of TiAl, with solid TiC favoured", "route": "A closed route for one unit of film, which doesn't run at any useful rate. It's pieced together from the commonest steps in any of that simulation's cycles, with a preference for taking up a co-reactant and for ordinary by-products. On balance this route takes up no H2.", "net": {"reaction": "7/6 [Al(N(CH3)2)3]2(g) + TiI4(g) → TiAl(s) + 4/3 AlI3(g) + 7 CH3NCH2(g) + 7/2 H2(g)", "electronic energy, and free energy at 200, 300 and 400 °C with each gas at 1 bar, in eV": {"rev-vdW-DF2": [12.4, 3.81, 0.79], "r²SCAN+rVV10": [13.62, 5.03, 3.52, 2.01], "optB88-vdW": [12.89, 4.3, 2.79, 1.28], "RPBE": [9.16, 0.57, -0.94, -2.45]}, "by_other_methods": {"about": "Enthalpy at 298 K, partly from measurement. The gases and the solid's free atoms are in each method, in Gaussians, with rev-vdW-DF2's vibrations. The atoms condense by their elements' measured enthalpies of sublimation (CRC Handbook, 2000), and a compound forms from its elements in rev-vdW-DF2. It has no spin–orbit coupling, whose lowering of a heavy atom would put deposition further downhill. No rate or simulation uses it. Against the tabulated enthalpies of 12 reductions of gaseous halides and oxides by H₂, the mean absolute error was 0.46 eV (20% of the mean size) in ωB97M-V, 0.55 (23%) in ωB97M(2) and 0.35 (15%) in CCSD(T). So ωB97M-V missed our pass mark (0.5 eV and 15%). On the 26 reactions by which the slabs' methods were checked, the mean absolute error was 0.72 eV (21% of the mean size) in ωB97M-V, 0.85 (25%) in ωB97M(2) and 0.32 (9.4%) in CCSD(T). On the 3 that burn ligands, the mean absolute error was 1.68 eV (2.7% of the mean size) in ωB97M-V, 1.68 (2.7%) in ωB97M(2) and 0.32 (2.1%) in CCSD(T) (on the 1 that gave a value). No scored case had Rh or Ir.", "enthalpy_at_25_°C_eV": {"ωB97M-V": 10.91, "ωB97M(2)": 11.73}}}, "doses": [{"dose": "TiI4", "sum": "4/3 TiAl(s) + TiI4(g) → 4/3 AlI3(g) + 7/3 Ti*", "steps": [{"step": "TiI4(g) → TiI4*", "rev-vdW-DF2": [-0.99, 0.0, 3.5, 3.5, 3.5], "r²SCAN+rVV10": [-0.96, 0.0, 3.5, 3.5, 3.5], "optB88-vdW": [-1.12, 0.0, 3.5, 3.5, 3.5], "RPBE": [-0.17, 0.0, 0.8, 0.7, 0.7]}, {"step": "TiI4* → TiI3* + I*", "note": "Its top is the highest of several saddles.", "rev-vdW-DF2": [-1.47, 0.13, 10.5, 10.8, 10.9], "r²SCAN+rVV10": [-1.61, 0.11, 10.7, 10.9, 11.1], "optB88-vdW": [-1.33, 0.17, 10.1, 10.5, 10.7], "RPBE": [-1.08, 0.22, 9.6, 10.0, 10.3], "bonds_at_the_saddle": "Ti–I 2.75 Å", "log10_prefactor": 11.9}, {"step": "TiI3* → TiI2* + I*", "rev-vdW-DF2": [0.22, 0.32, 8.8, 9.4, 9.8], "r²SCAN+rVV10": [0.24, 0.35, 8.5, 9.2, 9.6], "optB88-vdW": [0.19, 0.27, 9.4, 9.9, 10.2], "RPBE": [0.03, 0.13, 10.8, 11.1, 11.2], "bonds_at_the_saddle": "Ti–I 4.63 Å", "log10_prefactor": 12.2}, {"step": "TiI2* → TiI* + I*", "rev-vdW-DF2": [0.63, 0.72, 4.9, 6.2, 7.1], "r²SCAN+rVV10": [0.74, 0.85, 3.5, 5.0, 6.1], "optB88-vdW": [0.62, 0.74, 4.6, 6.0, 6.9], "RPBE": [0.57, 0.86, 3.4, 5.0, 6.1], "bonds_at_the_saddle": "Ti–I 3.81 Å", "log10_prefactor": 12.5}, {"step": "TiI* → Ti* + I*", "rev-vdW-DF2": [0.83, 0.88, 2.8, 4.5, 5.6], "r²SCAN+rVV10": [0.94, 0.99, 1.7, 3.5, 4.8], "optB88-vdW": [0.84, 0.86, 3.0, 4.6, 5.7], "RPBE": [0.87, 0.87, 3.1, 4.7, 5.8], "bonds_at_the_saddle": "Ti–I 5.29 Å", "log10_prefactor": 12.2}, {"step": "TiAl(s) → Ti(s) + Al*", "times": "4/3", "reaction_energy_eV": {"rev-vdW-DF2": 1.06, "r²SCAN+rVV10": 1.22, "optB88-vdW": 1.03, "RPBE": 1.1}}, {"step": "Ti(s) → Ti*", "times": "4/3", "reaction_energy_eV": {"rev-vdW-DF2": 0.58, "r²SCAN+rVV10": 0.61, "optB88-vdW": 0.57, "RPBE": 0.46}}, {"step": "Al* + I* → AlI*", "times": "4/3", "rev-vdW-DF2": [-0.74, 0.03, 12.0, 12.1, 12.1], "r²SCAN+rVV10": [-0.89, 0.06, 11.7, 11.8, 11.9], "optB88-vdW": [-0.74, 0.03, 12.0, 12.0, 12.1], "RPBE": [-0.85, 0.0, 12.5, 12.4, 12.4], "bonds_at_the_saddle": "Al–I 3.29 Å", "log10_prefactor": 12.3}, {"step": "AlI* + I* → AlI2*", "times": "4/3", "rev-vdW-DF2": [-0.17, 0.05, 11.7, 11.8, 11.9], "r²SCAN+rVV10": [-0.19, 0.06, 11.6, 11.7, 11.8], "optB88-vdW": [-0.16, 0.05, 11.7, 11.8, 11.8], "RPBE": [-0.13, 0.12, 11.0, 11.2, 11.4], "bonds_at_the_saddle": "Al–I 3.24 Å", "log10_prefactor": 12.2}, {"step": "AlI2* + I* → AlI3(g)", "times": "4/3", "note": "No minimum was found for AlI3*, whose pieces stand for it.", "rev-vdW-DF2": [2.36, 2.36, -7.3, -3.2, -0.3], "r²SCAN+rVV10": [2.47, 2.47, -8.5, -4.1, -1.1], "optB88-vdW": [2.33, 2.33, -7.1, -2.9, -0.1], "RPBE": [1.45, 1.45, 4.8, 6.5], "log10_prefactor": 17.6}]}, {"dose": "Al(N(CH3)2)3", "sum": "7/6 [Al(N(CH3)2)3]2(g) + 7/3 Ti* → 7/3 TiAl(s) + 7 CH3NCH2(g) + 7/2 H2(g)", "steps": [{"step": "[Al(N(CH3)2)3]2(g) → 2 Al(N(CH3)2)3*", "times": "7/6", "rev-vdW-DF2": [-3.52, 0.0, 4.7, 4.6, 4.3], "r²SCAN+rVV10": [-3.7, 0.0, 4.7, 4.6, 4.5], "optB88-vdW": [-3.47, 0.0, 4.7, 4.6, 4.5], "RPBE": [-1.21, 0.0, -0.3, -1.7, -2.7]}, {"step": "Al(N(CH3)2)3* → Al(N(CH3)2)2* + N(CH3)2*", "times": "7/3", "rev-vdW-DF2": [-0.35, 0.6, 6.1, 7.2, 8.0], "r²SCAN+rVV10": [-0.31, 0.66, 5.4, 6.6, 7.5], "optB88-vdW": [-0.3, 0.62, 5.8, 6.9, 7.8], "RPBE": [-0.44, 0.61, 5.9, 7.1, 7.9], "bonds_at_the_saddle": "Al–N 2.90 Å", "log10_prefactor": 12.4}, {"step": "Al(N(CH3)2)2* → Al(N(CH3)2)* + N(CH3)2*", "times": "7/3", "rev-vdW-DF2": [0.62, 1.17, 2.4, 4.5, 6.0], "r²SCAN+rVV10": [0.71, 1.26, 1.4, 3.7, 5.3], "optB88-vdW": [0.65, 1.15, 2.6, 4.7, 6.2], "RPBE": [0.68, 0.98, 4.4, 6.2, 7.5], "bonds_at_the_saddle": "Al–N 3.39 Å", "log10_prefactor": 14.8}, {"step": "Al(N(CH3)2)* → Al* + N(CH3)2*", "times": "7/3", "rev-vdW-DF2": [0.44, 1.0, 3.6, 5.4, 6.7], "r²SCAN+rVV10": [0.55, 1.17, 1.8, 3.9, 5.4], "optB88-vdW": [0.43, 0.98, 3.8, 5.6, 6.9], "RPBE": [0.53, 0.96, 4.0, 5.7, 7.0], "bonds_at_the_saddle": "Al–N 3.49 Å", "log10_prefactor": 14.2}, {"step": "N(CH3)2* → CH3NCH2* + H*", "times": "7", "rev-vdW-DF2": [0.08, 1.21, 1.8, 3.8, 5.2], "r²SCAN+rVV10": [0.04, 1.27, 1.1, 3.2, 4.7], "optB88-vdW": [0.16, 1.28, 1.1, 3.2, 4.6], "RPBE": [0.51, 1.42, -0.4, 1.9, 3.6], "bonds_at_the_saddle": "C–H 1.54 Å", "log10_prefactor": 14.4}, {"step": "CH3NCH2* → CH3NCH2(g)", "times": "7", "rev-vdW-DF2": [1.55, 1.55, 2.1, 4.9, 6.9], "r²SCAN+rVV10": [1.66, 1.66, 1.0, 3.9, 6.0], "optB88-vdW": [1.52, 1.52, 2.4, 7.0], "RPBE": [0.44, 0.44, 13.0, 13.1, 13.1], "log10_prefactor": 18.5}, {"step": "2 H* → H2*", "times": "7/2", "rev-vdW-DF2": [1.09, 1.64, -3.6, -0.4, 1.8], "r²SCAN+rVV10": [1.23, 1.78, -1.7, 0.7], "optB88-vdW": [1.04, 1.61, -3.3, -0.1, 2.0], "RPBE": [0.81, 1.47, -1.8, 1.0, 3.1], "bonds_at_the_saddle": "H–H 0.78 Å", "log10_prefactor": 14.0}, {"step": "H2* → H2(g)", "times": "7/2", "rev-vdW-DF2": [0.05, 0.05, 11.7, 11.6, 11.5], "r²SCAN+rVV10": [0.04, 0.04, 11.8, 11.7, 11.6], "optB88-vdW": [0.06, 0.06, 11.6, 11.5, 11.5], "RPBE": [0.0, 0.0, 12.2, 12.0, 11.9], "log10_prefactor": 12.0}, {"step": "Ti* → Ti(s)", "times": "7/3", "reaction_energy_eV": {"rev-vdW-DF2": -0.58, "r²SCAN+rVV10": -0.61, "optB88-vdW": -0.57, "RPBE": -0.46}}, {"step": "Ti(s) + Al* → TiAl(s)", "times": "7/3", "reaction_energy_eV": {"rev-vdW-DF2": -1.06, "r²SCAN+rVV10": -1.22, "optB88-vdW": -1.03, "RPBE": -1.1}}]}]}, "competing_reactions": {"fastest_steps_of_each_reactant_and_ligand": {"TiI4*": [{"step": "Al(N(CH3)2)2* + TiI4* → Al(N(CH3)2)2I* + TiI3*", "rev-vdW-DF2": [-1.62, 0.0, 13.0, 13.1, 13.1], "r²SCAN+rVV10": [-1.81, 0.0, 13.0, 13.1, 13.1], "optB88-vdW": [-1.52, 0.0, 13.0, 13.1, 13.1], "RPBE": [-1.05, 0.0, 13.0, 13.1, 13.1], "bonds_at_the_saddle": "Ti–I 3.66 Å, Al–I 3.18 Å", "log10_prefactor": 13.1}, {"step": "Al(N(CH3)2)3* + TiI4* → Al(N(CH3)2)3I* + TiI3*", "rev-vdW-DF2": [-1.31, 0.0, 13.0, 13.1, 13.1], "r²SCAN+rVV10": [-1.45, 0.0, 13.0, 13.1, 13.1], "optB88-vdW": [-1.25, 0.0, 13.0, 13.1, 13.1], "RPBE": [-0.75, 0.01, 11.3, 11.3, 11.4], "bonds_at_the_saddle": "Ti–I 2.94 Å, Al–I 3.37 Å", "log10_prefactor": 13.1}, {"step": "TiI4* + Al* → TiI3* + AlI*", "note": "Its top is the highest of several saddles.", "rev-vdW-DF2": [-2.21, 0.08, 11.1, 11.2, 11.3], "r²SCAN+rVV10": [-2.5, 0.06, 11.3, 11.4, 11.5], "optB88-vdW": [-2.07, 0.11, 10.7, 10.9, 11.1], "RPBE": [-1.93, 0.2, 9.8, 10.2, 10.5], "bonds_at_the_saddle": "Ti–I 2.68 Å, I–Al 4.38 Å", "log10_prefactor": 12.0}, {"step": "TiI4* → TiI4(g)", "rev-vdW-DF2": [0.99, 0.99, 7.0, 8.6, 9.7], "r²SCAN+rVV10": [0.96, 0.96, 7.3, 8.9, 10.0], "optB88-vdW": [1.12, 1.12, 5.6, 7.5, 8.8], "RPBE": [0.17, 0.17, 13.0, 13.1, 13.1], "log10_prefactor": 17.3}], "Al(N(CH3)2)3*": [{"step": "Al(N(CH3)2)3* + TiI4* → Al(N(CH3)2)3I* + TiI3*", "values": "as above"}, {"step": "Al(N(CH3)2)3* → Al(N(CH3)2)2* + N(CH3)2*", "values": "as above"}, {"step": "Al(N(CH3)2)3* → Al(N(CH3)2)3(g)", "rev-vdW-DF2": [2.71, 2.71, -8.3, -3.5, -0.1], "r²SCAN+rVV10": [2.9, 2.9, -10.4, -5.2, -1.6], "optB88-vdW": [2.75, 2.75, -8.8, -3.9, -0.4], "RPBE": [1.03, 1.03, 9.5, 11.3, 12.5], "log10_prefactor": 20.3}], "H2*": [{"step": "H2* → H2(g)", "values": "as above"}, {"step": "H2* → 2 H*", "rev-vdW-DF2": [-1.09, 0.55, 4.8, 5.8, 6.5], "r²SCAN+rVV10": [-1.23, 0.55, 4.8, 5.8, 6.5], "optB88-vdW": [-1.04, 0.57, 4.6, 5.6, 6.3], "RPBE": [-0.81, 0.66, 3.6, 4.8, 5.6], "bonds_at_the_saddle": "H–H 0.78 Å", "log10_prefactor": 10.6}, {"step": "H2* + I* → HI* + H*", "note": "Its top isn't a converged saddle, but is held where a learned potential's was.", "rev-vdW-DF2": [0.65, 1.57, -0.3], "r²SCAN+rVV10": [0.64, 1.63, -5.8, -2.8, -0.8], "optB88-vdW": [0.7, 1.56, -5.0, -2.2, -0.3], "RPBE": [0.77, 1.54, -4.8, -2.0, -0.1], "log10_prefactor": 11.5}], "N(CH3)2*": [{"step": "N(CH3)2* → CH3NCH2* + H*", "values": "as above"}, {"step": "N(CH3)2* → CH3N* + CH3*", "rev-vdW-DF2": [-0.42, 1.88, -5.5, -2.1, 0.2], "r²SCAN+rVV10": [-0.47, 1.97, -6.5, -3.0, -0.5], "optB88-vdW": [-0.47, 1.84, -1.8, 0.5], "RPBE": [-0.35, 1.95, -6.3, -2.8, -0.4], "bonds_at_the_saddle": "C–N 2.12 Å", "log10_prefactor": 14.4}]}, "the_precursor_alone": {"about": "One dose and purge of the precursor on the clean face at 400 °C, in rev-vdW-DF2's simulation.", "gases_given_off_less_taken_up_per_nm2": {"TiI4(g)": -9.5, "TiI3(g)": 9.4, "AlI3(g)": 0.77, "AlI(g)": 0.12}, "left_on_each_nm2": {"TiI2*": 2.1, "AlI*": 0.78, "TiI3*": 0.56, "AlI2*": 0.2, "Al*": 0.19, "I*": 0.11}, "one_of_its_routes": "1/6 TiAl(s) + TiI4(g) → 1/6 AlI3(g) + 7/6 TiI3(g)", "steps": [{"step": "TiI4(g) → TiI4*", "values": "as above"}, {"step": "TiI4* → TiI3* + I*", "values": "as above"}, {"step": "TiI3* → TiI3(g)", "times": "7/6", "rev-vdW-DF2": [3.09, 3.09, -14.1, -8.6, -4.7], "r²SCAN+rVV10": [3.0, 3.0, -13.2, -7.8, -4.0], "optB88-vdW": [3.04, 3.04, -13.5, -8.1, -4.3], "RPBE": [1.87, 1.87, -1.2, 2.1, 4.4], "log10_prefactor": 18.6}, {"step": "TiAl(s) → Ti(s) + Al*", "times": "1/6", "values": "as above"}, {"step": "Ti(s) → Ti*", "times": "1/6", "values": "as above"}, {"step": "Al* + I* → AlI*", "times": "1/6", "values": "as above"}, {"step": "AlI* + I* → AlI2*", "times": "1/6", "values": "as above"}, {"step": "AlI2* + I* → AlI3(g)", "times": "1/6", "values": "as above"}, {"step": "Ti* + I* → TiI*", "times": "1/6", "rev-vdW-DF2": [-0.83, 0.04, 11.7, 11.8, 11.8], "r²SCAN+rVV10": [-0.94, 0.05, 11.6, 11.7, 11.8], "optB88-vdW": [-0.84, 0.02, 12.0, 12.0, 12.0], "RPBE": [-0.87, 0.0, 12.3, 12.3, 12.3], "bonds_at_the_saddle": "Ti–I 5.29 Å", "log10_prefactor": 12.1}, {"step": "TiI* + I* → TiI2*", "times": "1/6", "rev-vdW-DF2": [-0.63, 0.09, 11.4, 11.6, 11.7], "r²SCAN+rVV10": [-0.74, 0.11, 11.2, 11.4, 11.6], "optB88-vdW": [-0.62, 0.12, 11.1, 11.3, 11.5], "RPBE": [-0.57, 0.29, 9.3, 9.8, 10.2], "bonds_at_the_saddle": "Ti–I 3.81 Å", "log10_prefactor": 12.4}, {"step": "TiI2* + I* → TiI3*", "times": "1/6", "rev-vdW-DF2": [-0.22, 0.1, 11.0, 11.2, 11.3], "r²SCAN+rVV10": [-0.24, 0.11, 10.9, 11.1, 11.3], "optB88-vdW": [-0.19, 0.07, 11.3, 11.5, 11.6], "RPBE": [-0.03, 0.1, 11.0, 11.2, 11.4], "bonds_at_the_saddle": "Ti–I 4.63 Å", "log10_prefactor": 12.1}]}, "by_thermodynamics": {"about": "Each reactant's most favourable overall reaction by itself or with the film, whatever its rate, among the calculated solids and this network's gases, by rev-vdW-DF2's free energy at 300 °C.", "TiI4": "none", "Al(N(CH3)2)3": {"reaction": "86 TiAl(s) + [Al(N(CH3)2)3]2(g) → 44 TiAl2(s) + 6 Ti2N(s) + 18 TiH2(s) + 12 TiC(s)", "electronic energy, and free energy at 200, 300 and 400 °C with each gas at 1 bar, in eV": {"rev-vdW-DF2": [-54.39, -52.74, -51.76, -50.84], "r²SCAN+rVV10": [-57.4, -55.75, -54.76, -53.85], "optB88-vdW": [-54.2, -52.55, -51.57, -50.66], "RPBE": [-40.9, -39.25, -38.27, -37.35]}, "agreement": "The functionals agree on the sign at 300 °C, where they differ by up to 16.49 eV, or 34% of its mean size."}, "H2": {"reaction": "2 TiAl(s) + H2(g) → TiAl2(s) + TiH2(s)", "electronic energy, and free energy at 200, 300 and 400 °C with each gas at 1 bar, in eV": {"rev-vdW-DF2": [-1.23, -0.45, -0.31, -0.16], "r²SCAN+rVV10": [-1.34, -0.57, -0.42, -0.27], "optB88-vdW": [-1.23, -0.45, -0.31, -0.16], "RPBE": [-0.86, -0.08, 0.07, 0.22]}, "agreement": "The functionals disagree on the sign at 300 °C, where they differ by up to 0.49 eV, or 177% of its mean size."}}, "decomposition_in_the_gas": {"method": "Single points in Gaussian bases in our DFT code, on PBE0-D3(BJ) structures, for the single steps that a search with the learned potential OrbMol-v2 found likeliest. Saddles have transition-state theory's rates, and bonds that break without one a ceiling, from rejoining at every collision. The rates are for 10 Pa of the vapour in 100 Pa of N2, and are forward ones alone, so less is lost where the products rejoin. Surfaces, chains and routes of several steps aren't counted, and can be far faster. Against 5 measured rates of silanes' and aluminium alkyls' eliminations at high pressure, the rates were off by a mean factor of 18.1 in ωB97M-V, 19.8 in PBE0-D3(BJ) and 86.0 in r²SCAN-D4. As free-energy barriers, in ωB97M-V, 8 differences between them of over 0.2 eV (0.68 on average) were 29% off, and 100% had the right sign. So ωB97M-V missed our pass mark (tenfold, with differences under 50% off and 85% right in sign). No transition metal's rate was checked, nor the slowing at low pressure. These rates aren't in the simulation.", "TiI4": {"fastest_at_400_°C": "TiI4 → TiI3 + I", "doubts": ["Some of these results are doubtful; see the notes after them."], "log10 of a ceiling on the calculated channels' forward rate per second at 200, 300 and 400 °C": {"ωB97M-V": [-5.8, -2.7, -0.6], "PBE0-D3(BJ)": [-9.5, -5.7, -3.1], "r²SCAN-D4": [-12.3, -7.9, -4.9], "ωB97M(2)": [-12.8, -8.3, -5.2], "CCSD(T)": [-11.4, -7.2, -4.3]}, "notes_on_the_results": {"doubts": ["ωB97M-V's energy of TiI4 → TiI3 + I is 59 kJ/mol below CCSD(T)'s 280 (both electronic), so the main value is unsure."]}}, "Al(N(CH3)2)3": {"fastest_at_400_°C": "Al(N(CH3)2)3 → AlH(N(CH3)2)2 + CH3NCH2", "doubts": ["These are the rates of the route through single Al(N(CH3)2)3 alone, and neither the vapour's rate nor a ceiling on it: at 300 °C it's mostly oligomers, which may decompose far faster by themselves.", "Some of these results are doubtful; see the notes after them."], "log10 of the calculated channels' forward rate per second at 200, 300 and 400 °C": {"ωB97M-V": [-10.5, -5.0, -1.2], "PBE0-D3(BJ)": [-9.6, -4.3, -0.5], "r²SCAN-D4": [-8.3, -3.2, 0.4], "ωB97M(2)": [-10.5, -5.0, -1.2], "CCSD(T)": [-10.8, -5.3, -1.4]}, "notes_on_the_results": {"doubts": ["The splitting of Al2(N(CH3)2)6 isn't counted as decomposition. In ωB97M-V, under 0.1% of the formula units in 10 Pa are single Al(N(CH3)2)3 at 100 °C, and 16.8% at 400 °C. The total lacks their reactions with each other, and the oligomers' own channels."]}}, "H2": {"fastest_at_400_°C": "H2 → 2 H", "log10 of a ceiling on the calculated channels' forward rate per second at 200, 300 and 400 °C": {"ωB97M-V": [-39.8, -31.6, -25.8], "PBE0-D3(BJ)": [-38.0, -30.1, -24.5], "r²SCAN-D4": [-39.4, -31.3, -25.6], "ωB97M(2)": [-39.8, -31.6, -25.8], "CCSD(T)": [-40.2, -31.9, -26.1]}}}}, "simulated_growth": {"about": "Simulated every 25 °C. Growth is the metal's atoms a nm² in the last cycle, and counts from 0.15. It's unlimited, as in chemical vapour deposition, if it's over 30 or if a dose of the precursor by itself still deposits over a quarter as much after 200 to 1,900 s of it, on the shared steps, which lack any traps or routes that this cycle's add. That deposit may then still be changing, by tenfold or more. What one reactant deposits otherwise is named at about that share, and etching is a net loss of the metal. Such rates assume an endless supply of gas. Self-limited growth needn't be saturated, since the cycle may clear the residues that stop a reactant by itself. A window is where growth is self-limited, the metal's share of the deposit is within 9 at.% of the film's, the precursor doesn't go on depositing with its residues, and no foreign solid is named. One is named only if it's favoured at the end of every dose (in unlimited growth, of the precursor's), among the elements and the incomplete set of compounds, nearly all binary, that were calculated. The face also has to hold over one atom a nm² of each of its foreign elements, even if only in whole ligands, so a solid may be favoured within a window too. Of several, the one that gains most for each of its atoms is named, though another may be more stable. Where the cycles swing, and no solid passes that test in all of them, one that passes it in over half of them is named. All four functionals put every checked deposition from a halide, a carbonyl or RuO4 too far uphill, by about half of its enthalpy's mean size, so a lack of growth, or etching, may be false even where they agree.", "doubt": "TiI3 (which is assumed to be as volatile as TiBr3) leaves as fast as its vapour pressure in the model allows at 200 to 225 °C in r²SCAN+rVV10; 200 to 225 °C in optB88-vdW. That rate is an upper bound, and the pressure can be several powers of ten off, so any etching, onset or end of growth there is unsure. Near or below the simulated amounts of C* and N*, DFT's layers rebuild the face or react, so their saturation is unsure, and a real face may go on reacting.", "rev-vdW-DF2": {"outcomes": {"50 to 425 °C": "no growth of TiAl, with solid TiC favoured", "450 to 600 °C": "etching, with solid TiC favoured", "625 to 650 °C": "etching, with solid TiC favoured; a dose converts or removes nearly all of the main solid within reach, so the amounts may depend on that assumed depth"}, "°C": [100, 150, 200, 250, 300, 350, 400], "Ti in a cycle": [0, 0.011, 0, -0.0085, -0.0072, -0.039, -0.07], "Al in a cycle": [-0.0064, 0, 0, -0.0085, -0.0073, -0.039, -0.07], "Ti from the precursor alone": [0, 0, -0.049, -0.032, "etches all within reach", "etches all within reach", "etches all within reach"], "still_changing_in_the_last_cycle": "125 and 525 °C", "at_400_°C_where_the_cycles_give_no_growth": {"left_on_each_nm2": {"N*": 6.9}}}, "r²SCAN+rVV10": {"°C": [100, 150, 200, 250, 300, 350, 400], "Ti in a cycle": [0, 0, 0, 0], "Al in a cycle": [0, -0.0063, 0, -0.063, 0], "Ti from the precursor alone": [0, 0, -0.082, "etches all within reach", "etches all within reach", "etches all within reach", "etches all within reach"], "still_changing_in_the_last_cycle": "175 and 550 °C"}, "optB88-vdW": {"outcomes": {"50 to 500 °C": "no growth of TiAl, with solid TiC favoured", "525 to 600 °C": "etching, with solid TiC favoured", "625 to 650 °C": "etching, with solid TiC favoured; a dose converts or removes nearly all of the main solid within reach, so the amounts may depend on that assumed depth"}, "°C": [100, 150, 200, 250, 300, 350, 400], "Ti in a cycle": [0.0061, 0.005, 0, -0.032, -0.0062, -0.026, -0.072], "Al in a cycle": [-0.0081, 0, 0, -0.032, -0.0061, -0.026, -0.072], "Ti from the precursor alone": [0, 0, -0.041, "etches all within reach", "etches all within reach", "etches all within reach", "etches all within reach"], "still_changing_in_the_last_cycle": "125 and 525 °C", "at_400_°C_where_the_cycles_give_no_growth": {"left_on_each_nm2": {"N*": 6.3, "Ti*": 0.052}}}, "RPBE": {"outcomes": {"50 to 75 °C": "no growth of TiAl, with solid TiC favoured", "100 °C": "no growth of TiAl", "125 to 150 °C": "no growth of TiAl, with solid TiC favoured", "175 °C": "self-limited growth, off the film's composition", "200 °C": "self-limited growth, off the film's composition, with solid TiC favoured", "225 to 450 °C": "no growth of TiAl, with solid TiC favoured", "475 to 525 °C": "no growth of TiAl, with solid TiN favoured", "550 to 625 °C": "no growth of TiAl, with solid TiN favoured; the co-reactant by itself, from the clean face, goes on depositing its own metal", "650 °C": "growth, off the film's composition, with solid TiN favoured; the co-reactant by itself, from the clean face, goes on depositing its own metal"}, "°C": [100, 150, 200, 250, 300, 350, 400], "Ti in a cycle": [0, 0.12, 0.18, 0, 0, 0, -0.014], "Al in a cycle": [0, 0, 0.064, 0, -0.066, -0.015, -0.014], "Ti from the precursor alone": [0, 0, 0, 0, -0.028, -0.049], "still_changing_in_the_last_cycle": "75, 200 to 300, 350 to 375 and 450 to 550 °C", "where_the_layer_swings_from_cycle_to_cycle_so_that_the_last_ones'_mean_is_given": "175 and 325 °C", "at_150_°C_where_the_cycles_give_no_growth": {"left_on_each_nm2": {"H*": 1.6, "Ti*": 1.6, "TiI2*": 0.67, "N(CH3)2*": 0.33}, "most_limiting_step": "N(CH3)2* → CH3NCH2* + H*, in the dose and purge of Al(N(CH3)2)3. Its barrier on the bare face is 1.42 eV. Made ten times faster both ways, it raises the growth a few cycles later from 0.12 to 0.29, the most of 10 tried that pile up no residue. Over the last 20 of 200 more cycles the mean growth is 0.29 with that haste, and 0.12 without."}}, "rev-vdW-DF2, if every adsorbate crowds every other": {"50 to 175 °C": "no growth of TiAl", "200 to 450 °C": "no growth of TiAl, with solid TiC favoured", "475 °C": "etching, with solid TiC favoured", "500 to 525 °C": "no growth of TiAl, with solid TiC favoured", "550 °C": "no growth of TiAl, with solid TiN favoured", "575 °C": "self-limited growth, with solid TiN favoured", "600 °C": "self-limited growth, with solid TiN favoured; a dose converts or removes nearly all of the main solid within reach, so the amounts may depend on that assumed depth", "625 °C": "self-limited growth, off the film's composition, with solid TiC favoured; a dose converts or removes nearly all of the main solid within reach, so the amounts may depend on that assumed depth", "650 °C": "growth, off the film's composition, with solid TiC favoured; a dose converts or removes nearly all of the main solid within reach, so the amounts may depend on that assumed depth; the co-reactant by itself, from the clean face, goes on depositing its own metal"}, "rev-vdW-DF2, if a metal atom can join or leave the film with one halogen, as at a kink": {"50 to 425 °C": "no growth of TiAl, with solid TiC favoured", "450 to 600 °C": "etching, with solid TiC favoured", "625 to 650 °C": "etching, with solid TiC favoured; a dose converts or removes nearly all of the main solid within reach, so the amounts may depend on that assumed depth"}}, "one_simulated_cycle": {"about": "Cycle 100 of rev-vdW-DF2's simulation at 400 °C, on each nm². Only the largest amounts are given.", "doses": [{"dose": "TiI4", "gases_given_off_less_taken_up": {"TiI3(g)": 0.45, "TiI4(g)": -0.38, "AlI3(g)": 0.048, "AlI(g)": 0.02, "H2(g)": 0.0072}, "left_after_its_purge": {"C*": 12, "N*": 6.9}, "change_in_solids": {"TiAl(s)": -0.07}}, {"dose": "Al(N(CH3)2)3", "gases_given_off_less_taken_up": {"[Al(N(CH3)2)3]2(g)": -0.47, "AlH(N(CH3)2)2(g)": 0.47, "CH3NCH2(g)": 0.45, "Al(N(CH3)2)3(g)": 0.21, "H2(g)": 0.025}, "left_after_its_purge": {"C*": 12, "N*": 6.9, "Al(N(CH3)2)2*": 0.41, "Ti*": 0.08}, "change_in_solids": {"TiAl(s)": -0.041, "TiAl2(s)": -0.034}}, {"dose": "H2", "gases_given_off_less_taken_up": {"Al(N(CH3)2)3(g)": 0.27, "H2(g)": -0.02, "C2H2(g)": 0.01, "CH3NCH2(g)": 0.0075}, "left_after_its_purge": {"C*": 12, "N*": 6.9}, "change_in_solids": {"TiAl(s)": 0.041, "TiAl2(s)": 0.034}}], "atoms_still_piling_up_in_each_cycle": {"N": 0.011}}, "simulated_window_up_to_400_°C": {"rev-vdW-DF2": "none", "r²SCAN+rVV10": "none", "optB88-vdW": "none", "RPBE": "none", "agreement": "No functional has one.", "rev-vdW-DF2, if every adsorbate crowds every other": "none", "rev-vdW-DF2, if the steps whose tops weren't found have no barrier": "none", "rev-vdW-DF2, if a metal atom can join or leave the film with one halogen, as at a kink": "none", "self-limited growth, without the window's other conditions": {"rev-vdW-DF2": "none", "r²SCAN+rVV10": "none", "optB88-vdW": "none", "RPBE": "175 to 200 °C"}}}